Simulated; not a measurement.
{"formula": "BiSb3Te6", "space_group": "Cm", "property": "point defect", "of": {"defect": "interstitial Bi"}, "method": {"name": "HSE06 supercell at one k-point, with the atoms held where r²SCAN+rVV10 left them after a search in PBEsol, and corrected for its size", "program": "VASP 6.6.1, with our DFT code for the band gap and the permittivities, our DFT code for the step to the valence-band top, and pydefect 0.10.1 for the correction", "known_error": "This sort of defect wasn't checked systematically, but donors' levels deeper than 0.1 eV were 0.3 eV from measured ones on average, and anion vacancies' 0.5 eV. Any check of this hybrid's levels against measurement, here or in the notes, used r²SCAN's step from the supercell's highest filled level to the valence-band top. None was repeated with the hybrid's own step, which is used here. That step is calculated in our DFT code, and is taken to be the same in VASP. At its one k-point the perfect supercell has relaxed to a structure that differs by 0.06 Å (root mean square) from the crystal's own cell. The band edges are that cell's, and the supercell's may differ, so the levels' places in the gap are less sure."}, "notes": ["The search stops at a charge of +3, though the defect has more electrons to lose. So a level may be missing where the Fermi level is low.", "Only its likeliest places were calculated, so a lower one may have been missed. Only the nearest neighbours are listed, so longer bonds may be left out.", "The remaining notes are on the crystal's structure and ground state.", "The ground state's two gaps alone don't show whether spin–orbit coupling has inverted the bands.", "Without spin–orbit coupling, the gap in r²SCAN+rVV10 of a compound of Pb, Bi or Po can be far wider than the real one, as it is in PbTe and Bi₂Te₃.", "With spin–orbit coupling a gap in r²SCAN+rVV10 is usually too narrow, unless the bands are inverted, so it needn't be nearer the real one than the gap without."], "caution": "Some of these results are doubtful; see the notes after them.", "values": {"host_band_gap_eV": 0.52, "stable_charges": [3, 1, -1], "further_charges_may_be_stable": true, "transition_levels": [{"charges": "+3/+1", "above_valence_band_eV": 0.42, "below_conduction_band_eV": 0.09}, {"charges": "+1/-1", "above_valence_band_eV": 0.44, "below_conduction_band_eV": 0.08}]}, "structure": {"cell": {"a": 20.88, "b": 4.313, "c": 7.473, "beta": 96.87}, "sites": [["Bi", "2a", 0, 0, 0], ["Sb", "2a", 0.1931, 0, 0.3981], ["Sb", "2a", 0.4961, 0, 0.5022], ["Sb", "2a", 0.6881, 0, 0.8981], ["Te", "2a", 0.095, 0, 0.6962], ["Te", "2a", 0.2715, 0, 0.0896], ["Te", "2a", 0.4147, 0, 0.7988], ["Te", "2a", 0.5965, 0, 0.2028], ["Te", "2a", 0.7718, 0, 0.5937], ["Te", "2a", 0.9153, 0, 0.3132]], "relaxed_in": "r²SCAN+rVV10", "starting_structure": "a calculated one from the Alexandria database"}, "ground_state": {"method": "r²SCAN+rVV10", "program": "our DFT code", "energy_above_hull_meV_per_atom": 0, "magnetic_order": "none"}, "notes_on_the_results": {"notes": ["Charges from +3 to −1 were calculated, in a supercell of 50 atoms whose images lie 11.4 Å apart. There, at one mean-value k-point, away from Γ, VASP relaxed 20 defect structures with PBEsol, and then, with r²SCAN+rVV10, the best at each charge that the defect held. A relaxation stops, often at its first step in the second functional, once it is predicted to gain under 4 meV more in the first or 8 meV in the second, and that gain is counted. One that runs out of steps may have up to 50 meV left. The size correction (after Kumagai and Oba) uses a static permittivity of 24 to 196 by axis, from our DFT code's perturbation theory with r²SCAN. That functional gives this crystal a direct gap of only 0.38 eV, so the permittivity is a rough one, from a coarse k-mesh that avoids the points of high symmetry.", "VASP then ran HSE06 on five of the defect's structures and on the perfect cell, with the atoms held. Those are the states that were stable in r²SCAN or might become so, and the hybrid hasn't tested any other charge. The valence-band top is the perfect cell's highest level, moved by HSE06's own step from its k-point to the true top, and the gap of 0.5 eV is HSE06's by our DFT code. These values leave out spin–orbit coupling, which narrows the ground state's gap by 0.29 eV. The step from the perfect cell's highest filled level to the valence-band top is 0.43 eV, by two HSE06 runs in our DFT code on r²SCAN+rVV10's structures: the perfect supercell at its one k-point, and the crystal's own cell on a k-mesh. Having only one k-point shifts that level, usually downwards through the exact exchange, and counting the step from it cancels that error.", "As the Fermi level rises through the gap, the defect's charge goes from +3 to +1, then −1. (+3/+1) lies 0.42 eV above the valence-band top and 0.09 eV below the conduction-band bottom. It takes more than one electron at once, but there the charge +2 lies 0.08 eV higher by a hydrogen-like estimate, so near that a negative U isn't shown. (+1/−1) lies 0.44 eV above the valence-band top and 0.08 eV below the conduction-band bottom. It takes more than one electron at once, but there the charge 0 lies 0.07 eV higher by a hydrogen-like estimate, so near that a negative U isn't shown.", "Counting from the valence-band top, the study from r²SCAN+rVV10's energies, in the same gap, has (+3/+1) at 0.44 eV; (+1/−1) at 0.45 eV.", "At a charge of +3, it has 6 Te at 3.04 to 3.07 Å, 1 Sb at 3.53 Å and 1 Bi at 3.54 Å. At a charge of +1, it has 6 Te at 2.92 to 3.50 Å and 1 Sb at 2.96 Å, and one Te atom has moved 0.8 Å away from it. At a charge of −1, it has 1 Sb at 2.91 Å and 6 Te at 2.98 to 3.44 Å, and 2 Te atoms have moved 0.7 to 0.9 Å away from it.", "The level (+1/−1) lies so near the conduction-band bottom that the charge −1 may not be stable."]}, "run_times": {"this_property": ["Our DFT code, r²SCAN single point, 2 runs (10 atoms): 8 s (36 k-points) and 26 s (135 k-points) on 4 vCPUs (AMD EPYC).", "Our DFT code, r²SCAN single point with band energies (10 atoms, 80 k-points, bands at 130 k-points): 25 s on 16 vCPUs (AMD EPYC).", "Our DFT code, r²SCAN single point with band energies, 3 runs (10 atoms): from 19 s (64 k-points, bands at 4 k-points) to 23 s (80 k-points, bands at 5 k-points) on 4 vCPUs (AMD EPYC), summing to 63 s.", "Our DFT code, HSE06 single point with band energies (10 atoms, 64 k-points, bands at 6 k-points): 6.8 min on 16 vCPUs (AMD EPYC).", "Our DFT code, r²SCAN DFPT permittivity and Born charges with their ground state (10 atoms, 25 k-points): 2.1 min on 16 vCPUs (AMD EPYC).", "Our DFT code, r²SCAN DFPT Γ-point phonons with their ground state (10 atoms, 25 k-points): 9.8 min on 16 vCPUs (AMD EPYC).", "pydefect, finite-size charge corrections, 26 runs: 2 to 4 s each on 4 vCPUs, summing to 74 s.", "Our DFT code, HSE06 single point of the perfect supercell for the step to the valence-band top (50 atoms, 1 k-point): 17 s on 16 vCPUs (Intel Xeon).", "Our DFT code, HSE06 single point with band edges for the step to the valence-band top (10 atoms, 72 k-points): 25 s on 16 vCPUs (Intel Xeon).", "Its runs, timed or not, include those on the perfect crystal, and the semilocal search for the defect's structures."]}}